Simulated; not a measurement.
{"reaction": "InCl2(SMe) → InCl2 + SMe", "what": "Loss of SMe from dichloro(methanethiolato)indium as a radical, in the gas", "ligands": {"SMe": "methanethiolato"}, "about": "Each species is calculated as one uncharged molecule in vacuum, in its lowest form found, whatever its form in a real solid, liquid or vapour. Molecules are chosen to fill series, and some have never been made.", "series": ["Loss of SMe from MCl2(SMe) as a radical, in the gas", "Loss of X from InCl2X as a radical, in the gas", "Loss of SMe from In(SMe)Z2 as a radical, in the gas"], "method": {"program": "The DFT code, in Gaussian basis sets, with all electrons and scalar relativity (X2C).", "structures": "Shapes, conformers and spins were searched with the learned potential OrbMol-v2. The lowest few of each spin were then relaxed in PBE0-D3(BJ), which also gave the harmonic vibrations. That used x2c-TZVPPall on C and H, and the energies' basis on other atoms.", "energies": "Single points on those structures, each with a search for lower electronic states, in x2c-TZVPPall (quadruple zeta from K on) with added diffuse functions, and with no counterpoise correction. Open shells are unrestricted, and so is a singlet where that lowers it. Each species has the spin that is lowest in ωB97M-V, which is the main method. ωB97M(2) is a double hybrid.", "CCSD(T)": "On restricted Hartree–Fock orbitals, in x2c-TZVPPall, plus MP2's change on going to x2c-QZVPPall with added diffuse functions. Hf to Hg instead have cc-pwCVTZ-PP and cc-pwCVQZ-PP, with core potentials. The valence is correlated, with any shells just under it, and the rest is frozen. It isn't extrapolated to a complete basis.", "thermal_terms": "An ideal gas at 1 bar, of rigid rotors with PBE0-D3(BJ)'s unscaled harmonic vibrations. The entropy of modes under about 100 cm⁻¹ is damped by Grimme's formula. Only one conformer counts, so entropies and free energies of floppy molecules are rough. All the methods share these terms, and the spin–orbit shift.", "charges_and_bond_orders": "Intrinsic charges and spin populations come from the DFT code's own form of intrinsic atomic orbitals, and bond orders are Wiberg–Mayer indices in similar orbitals.", "spin_orbit_coupling": "Its shift is that of self-consistent two-component PBE0, in a triple-zeta basis with spin–orbit core potentials on heavy atoms. A light degenerate radical has its first-order lowering instead, and a free F, Cl or Br atom has its hydride's shift plus that lowering (an atom's from the DFT code's built-in PBE atom)."}, "check_against_measurements": "This reaction counts as unchecked, as the check had too few cases like it. On 36 measured main-group bond enthalpies (nearly all to H, halogens or alkyls, and none of them to Ga or In), ωB97M-V is off by a mean of 10 kJ/mol (3.1%), and passes the marks that were set beforehand.", "check_of_the_search": "Of 139 random reactions that were searched again, with 2.5 times the effort and other random starts, 0 of 263 species and 2 of 32 saddles came out over 4 kJ/mol lower. The largest fall in a barrier was 41 kJ/mol (13%). The reaction enthalpies moved by a mean of 0.1 kJ/mol (0.04%). That leaves out 1 whose repeat hadn't ended.", "products_less_reactants": {"enthalpy_at_298_K_kJ_per_mol": {"ωB97M-V": 271.7, "PBE0-D3(BJ)": 263.0, "r²SCAN-D4": 257.5, "ωB97M(2)": 274.7, "CCSD(T)": 271.3}, "agreement": "The 5 values agree on its sign. They span 17 kJ/mol, or 6% of ωB97M-V's.", "its_parts_kJ_per_mol": {"ωB97M-V electronic energy": 283.3, "spin–orbit shift": -2.0, "PBE0-D3(BJ) zero-point energy": -10.1, "heating to 298 K": 0.5}, "PBE0-D3(BJ)_entropy_at_298_K_J_per_mol_K": 159, "ωB97M-V_Gibbs_energy_at_1_bar_kJ_per_mol": {"298 K": 224, "500 K": 189, "700 K": 155}, "D3(BJ)_dispersion's_part_of_PBE0's_value_kJ_per_mol": 9.3}, "the_broken_bond_in_PBE0-D3(BJ)": {"ligand": "SMe", "distances_Å": {"In–S": 2.35}, "bond_order": 1.05, "relaxed_force_constant_N_per_m": 203, "ligand's_intrinsic_charge_e": -0.16, "ligand's_Bader_charge_e": -0.33, "electronic_energy_to_part_the_unrelaxed_fragments_kJ_per_mol": 277, "their_relaxation_afterwards_kJ_per_mol": {"the rest": -2, "the ligand": -2}}, "ceilings_on_the_rate": {"method": "A rough ceiling, as no path was searched: the equilibrium constant, times the rate at which the two products would rejoin if every collision of hard spheres 5 Å across did so, and at most kT/h. A barrier to rejoining, a change of spin or the need to line up makes the real rate lower, perhaps by powers of ten. It's the forward rate alone, in the high-pressure limit, so a small molecule at a reactor's pressure can be far slower, and a surface far faster. The rates aren't checked against measurements, and an error of 10 kJ/mol changes one 8-fold at 300 °C. The methods share their entropies, whose error can be tenfold too, and isn't in the spread.", "200 °C": {"log10_of_the_rate_per_s": {"ωB97M-V": -11.6, "PBE0-D3(BJ)": -10.7, "r²SCAN-D4": -10.1, "ωB97M(2)": -12.0, "CCSD(T)": -11.6}, "spread_across_methods_in_powers_of_ten": 1.9, "in_ωB97M-V": {"set_by": "the products' parting", "ΔH_kJ_per_mol": 270, "log10_of_the_prefactor_of_exp(−ΔH/RT)_per_s": 18.2}}, "300 °C": {"log10_of_the_rate_per_s": {"ωB97M-V": -6.4, "PBE0-D3(BJ)": -5.6, "r²SCAN-D4": -5.1, "ωB97M(2)": -6.6, "CCSD(T)": -6.3}, "spread_across_methods_in_powers_of_ten": 1.6, "in_ωB97M-V": {"set_by": "the products' parting", "ΔH_kJ_per_mol": 269, "log10_of_the_prefactor_of_exp(−ΔH/RT)_per_s": 18.2}}, "400 °C": {"log10_of_the_rate_per_s": {"ωB97M-V": -2.7, "PBE0-D3(BJ)": -2.0, "r²SCAN-D4": -1.6, "ωB97M(2)": -2.9, "CCSD(T)": -2.6}, "spread_across_methods_in_powers_of_ten": 1.3, "in_ωB97M-V": {"set_by": "the products' parting", "ΔH_kJ_per_mol": 268, "log10_of_the_prefactor_of_exp(−ΔH/RT)_per_s": 18.1}}}, "species": [{"species": "InCl2(SMe)", "name": "dichloro(methanethiolato)indium", "formula": "CH3Cl2InS", "spin": "singlet", "starts_relaxed": {"by the learned potential": 24, "by DFT, until clearly higher": 3}, "in_PBE0-D3(BJ)": {"bonds_to_the_centre": [{"ligand": "Cl", "count": 1, "distances_Å": {"In–Cl": 2.306}, "bond_order": 0.92, "relaxed_force_constant_N_per_m": 221, "ligand's_intrinsic_charge_e": -0.36}, {"ligand": "Cl", "count": 1, "distances_Å": {"In–Cl": 2.32}, "bond_order": 0.88, "relaxed_force_constant_N_per_m": 207, "ligand's_intrinsic_charge_e": -0.38}, {"ligand": "SMe", "count": 1, "distances_Å": {"In–S": 2.35}, "bond_order": 1.05, "relaxed_force_constant_N_per_m": 203, "ligand's_intrinsic_charge_e": -0.16}], "angles_degrees": {"Cl–In–Cl": [116], "Cl–In–S": [119, 125]}, "centre's_charge_e": {"intrinsic": 0.9, "Bader": 1.48}, "dipole_moment_D": 2.68, "highest_filled_level_eV": -7.65, "orbital_gap_eV": 5.31, "zero_point_energy_kJ_per_mol": 108.0, "entropy_at_298_K_J_per_mol_K": 397, "strongest_harmonic_infrared_bands_[cm⁻¹,km/mol]": [[113, 10], [376, 66], [393, 66], [981, 10], [1469, 22]], "atoms_Å": "In 0.000 0.000 0.000; Cl -1.858 -1.316 -0.365; Cl -0.396 2.213 0.571; C 3.119 0.791 0.245; S 2.224 -0.742 -0.167; H 2.889 1.130 1.252; H 2.907 1.582 -0.471; H 4.176 0.535 0.189"}}, {"species": "InCl2", "name": "indium dichloride", "formula": "Cl2In", "spin": "doublet", "⟨S²⟩_in_ωB97M-V": 0.755, "starts_relaxed": {"by the learned potential": 8, "by DFT, until clearly higher": 3}, "in_PBE0-D3(BJ)": {"bonds_to_the_centre": [{"ligand": "Cl", "count": 2, "distances_Å": {"In–Cl": 2.352}, "bond_order": 0.95, "relaxed_force_constant_N_per_m": 178, "ligand's_intrinsic_charge_e": -0.36}], "angles_degrees": {"Cl–In–Cl": [119]}, "centre's_charge_e": {"intrinsic": 0.72, "Bader": 1.12}, "centre's_intrinsic_spin_population": 0.67, "dipole_moment_D": 2.57, "highest_filled_level_eV": -7.11, "orbital_gap_eV": 2.65, "zero_point_energy_kJ_per_mol": 4.5, "entropy_at_298_K_J_per_mol_K": 312, "strongest_harmonic_infrared_bands_[cm⁻¹,km/mol]": [[320, 19], [349, 82]], "atoms_Å": "In 0.000 0.000 0.000; Cl -2.211 -0.617 0.513; Cl 1.285 -1.389 -1.397"}}, {"species": "SMe", "name": "methanethiyl radical", "formula": "CH3S", "smiles": "C[S]", "spin": "doublet", "⟨S²⟩_in_ωB97M-V": 0.753}], "run_times": ["search over shapes, conformers and spins, with the learned potential OrbMol-v2, 3 runs (3 to 8 atoms): 11 to 45 s each on 4 vCPUs (AMD EPYC, Intel Xeon).", "PBE0-D3(BJ) relaxations and vibrations, in the DFT code, 3 runs (3 to 8 atoms): 32 to 387 s each on 4 vCPUs (AMD EPYC).", "single points in four functionals, with PBE0's charges and bond orders, in the DFT code, 3 runs (3 to 8 atoms): 24 to 107 s each on 4 vCPUs (AMD EPYC).", "PBE0 single points without and with spin–orbit coupling, in the DFT code, 3 runs (3 to 8 atoms): 11 to 23 s each on 4 vCPUs (AMD EPYC).", "CCSD(T) in a triple-zeta basis, and MP2 in a quadruple-zeta one, in the DFT code (8 atoms): 29 s on 16 vCPUs (AMD EPYC).", "CCSD(T) in a triple-zeta basis, and MP2 in a quadruple-zeta one, in the DFT code (3 atoms): 14 s on 8 vCPUs (AMD EPYC).", "CCSD(T) in a triple-zeta basis, and MP2 in a quadruple-zeta one, in the DFT code (5 atoms): 15 s on 4 vCPUs (AMD EPYC).", "PBE0-D3(BJ) single points of the two unrelaxed fragments, in the DFT code (3 atoms): 8 s on 4 vCPUs (AMD EPYC)."]}